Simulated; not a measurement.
{"material": "amorphous SiO₂/largely crystalline HfO₂ with an oxide layer of 75% Pr and 25% Ba", "family": "dipole layers between amorphous silica and largely crystalline hafnia", "design": {"dopant": "Ba", "codopant": "Pr", "share": 75}, "added_cations_1e14_per_cm2": {"Ba": 1.81, "Pr": 5.44}, "method": "Learned potentials made this structure. NEP89 quenched the two films, and PET-MAD relaxed them, and then, with every mass set to 25 u, melted the middle of the stack at 5000 K, held it at 3200 K for 4.5 ps, cooled it to 1400 K in 9 ps and then to 100 K, and relaxed it. r²SCAN in our DFT code at 500 eV (PAW, Γ point, dipole correction) then relaxed it for up to 12 steps, towards 0.12 eV/Å. Atoms tagged 0 stayed where the potentials put them, and those tagged 2 moved as one body. The undoped stacks' and crystalline oxides' values were calculated beforehand in our DFT code, with the same PAW files. A threshold shift is the vacuum step of a blank, which is the same stack with a layer of HfO₂, less this stack's. The learned potential is poor for open 4f shells, so it melted La in place of Pr, and only the DFT relaxation tells the two apart. There Pr is trivalent, with its 4f electrons held in the core, so their levels are left out of the gap.", "check_against_measurements": "This method missed its check: for six elements, differences between mean shifts were 0.32 V off, where 0.25 was allowed and predicting no change gives 0.44. That supports a large change's direction, and not its size. The other quantities are unchecked. No measured shift was compared for Ba. No measured shift was compared for Pr.", "limits": "There is no silicon channel, gate metal or fixed charge, and the layer was put at the interface by hand. The potentials have no explicit long-range electrostatics. PET-MAD's energies favour large dipoles more than r²SCAN's do, so it probably exaggerates differences between layers. The slab's free faces can set its gap. The melt's height is fixed by an assumed volume for each oxide, which the added thickness mostly repeats.", "note": "This is one small glass. Its step scatters from glass to glass by 0.6 to 1.2 V, depending on the layer, so only the mean of many is a prediction. A state's shares are as our DFT code divides it among the atoms, and another division would give other shares.", "caution": "Some of these results are doubtful; see the notes after them.", "zero_of_the_shifts": "The blank only adds HfO₂ to HfO₂, which should shift nothing, yet its vacuum step lies 0.26 ± 0.05 V from that of the stack with no layer, for an unknown cause. So the zero of these shifts is unsure by about that much, and those from the blank were mostly more negative than the measured ones.", "threshold_shift_of_all_cells_V": {"mean": -0.905, "standard_error": 0.081, "cells": 128, "mean_from_the_stack_with_no_layer": -0.641}, "r2SCAN": {"vacuum_step_hafnia_less_silica_eV": 1.077, "slab_gap_eV": 2.978, "highest_filled_state_shares": {"O": 0.95, "Si": 0.0, "Hf": 0.04, "Pr": 0.0, "Ba": 0.0}, "lowest_empty_state_shares": {"O": 0.64, "Si": 0.35, "Hf": 0.0, "Pr": 0.01, "Ba": 0.0}, "threshold_shift_V": -2.899, "largest_force_left_eV_per_angstrom": 0.105, "dopants": {"Ba": {"effective_coordination_number": 5.19, "oxygen_bond_angstrom": 2.729, "share_of_its_oxygens_on_Si": 0.45, "share_of_its_oxygens_on_Hf": 0.64}, "Pr": {"effective_coordination_number": 5.98, "oxygen_bond_angstrom": 2.425, "share_of_its_oxygens_on_Si": 0.38, "share_of_its_oxygens_on_Hf": 0.58}}, "Si_O_Si_bridges": 42, "oxygens_on_one_Si": 11, "O_O_bonds": 0}, "structure_from_the_learned_potentials": {"cell_angstrom": [10.5, 10.5, 29.0], "elements": "O O Si O O O O O O Si Si Si Si O O Si O Si O O O Si Si O O Si O O Si O O O O Si O Si Si O O Si O O O O O O O O Si O O O Si O O O O Si Si Si Si O Si Si O O O O O Si O O Hf O O Hf O Hf Hf O O O Hf Hf O O Hf O Hf O Hf O O O Hf O Hf O O O O O Hf O O O O O O O O O O O O O O O O Hf O O Hf Hf O O O Hf O O Hf Hf O O O Hf O O Hf Hf O Hf Hf Hf O Pr O O Pr O O Pr O O O Ba Pr Ba O O Pr Pr O", "tags": "1100100101001000111011101110101010011110011010010110010101100001001110102121212121212111222222121111122122221112111121111112112222112222122121221111111111111111111", "positions_angstrom": [[1.792, 4.443, 11.524], [4.277, 8.503, 9.578], [0.344, 5.976, 5.934], [9.718, 9.804, 5.122], [4.854, 2.101, 10.228], [4.152, 6.838, 7.621], [7.251, 0.693, 5.006], [9.617, 4.371, 10.588], [0.529, 8.757, 7.241], [6.853, 10.121, 11.056], [0.458, 9.596, 8.613], [3.5, 6.407, 6.194], [7.076, 6.305, 14.97], [6.832, 5.11, 6.484], [0.654, 3.058, 7.665], [5.507, 4.121, 6.352], [6.875, 10.387, 9.475], [9.35, 8.392, 10.867], [7.866, 5.482, 8.905], [6.113, 8.684, 7.626], [4.442, 4.556, 12.247], [4.4, 2.569, 8.844], [8.368, 5.406, 10.455], [4.323, 5.068, 5.737], [0.182, 8.605, 11.798], [1.617, 9.31, 11.405], [5.96, 6.032, 13.77], [5.189, 3.599, 7.86], [1.284, 2.038, 8.703], [5.562, 2.706, 5.48], [7.068, 5.123, 11.435], [8.28, 10.356, 7.21], [7.24, 2.418, 14.031], [6.818, 10.139, 7.893], [4.544, 0.043, 5.09], [2.874, 4.273, 12.782], [5.695, 5.589, 12.22], [5.389, 9.535, 11.566], [9.626, 9.079, 9.413], [5.759, 1.071, 5.644], [3.595, 9.379, 7.241], [5.169, 6.911, 11.442], [7.036, 0.953, 11.924], [9.48, 6.137, 6.863], [2.461, 5.249, 13.983], [8.721, 3.647, 7.214], [3.735, 7.748, 5.232], [1.623, 9.385, 9.764], [0.486, 8.895, 5.607], [0.873, 2.409, 10.214], [9.035, 6.83, 10.818], [1.92, 6.02, 6.411], [4.563, 8.34, 8.045], [10.399, 3.09, 12.697], [1.916, 9.595, 5.162], [2.909, 2.154, 8.395], [0.292, 7.362, 5.037], [4.431, 8.276, 11.138], [7.314, 0.888, 13.556], [8.717, 0.44, 5.738], [3.476, 9.358, 5.612], [0.119, 4.393, 5.455], [10.071, 3.192, 6.449], [0.399, 3.592, 11.268], [9.642, 1.796, 5.737], [0.574, 0.648, 8.237], [2.977, 8.451, 11.829], [1.768, 0.156, 12.264], [8.706, 0.162, 13.921], [8.234, 5.179, 7.351], [8.012, 9.076, 11.457], [5.866, 0.78, 7.24], [6.686, 5.911, 22.467], [6.7, 3.146, 20.079], [4.937, 7.024, 22.176], [6.715, 6.947, 18.596], [6.684, 4.538, 23.939], [4.951, 4.284, 19.87], [1.438, 3.247, 23.567], [10.191, 5.656, 20.302], [3.188, 4.538, 23.938], [6.643, 0.403, 20.319], [8.437, 8.497, 23.563], [3.241, 1.72, 18.796], [1.44, 9.752, 21.98], [1.427, 5.643, 18.331], [8.455, 4.278, 19.792], [10.167, 3.188, 19.744], [3.186, 5.911, 22.464], [3.186, 9.788, 23.939], [10.187, 0.664, 22.463], [10.187, 4.54, 23.94], [3.187, 2.097, 23.993], [6.687, 7.347, 23.992], [1.448, 9.556, 19.884], [1.438, 4.502, 21.983], [10.211, 6.922, 18.55], [8.456, 6.863, 14.388], [3.218, 5.641, 20.283], [4.878, 0.343, 18.338], [4.978, 5.65, 18.321], [8.435, 4.502, 21.984], [8.437, 3.247, 23.566], [10.246, 0.35, 20.237], [10.187, 2.099, 23.991], [3.186, 7.347, 23.989], [4.937, 1.776, 22.176], [10.187, 7.35, 23.991], [8.11, 3.021, 17.99], [6.74, 8.356, 20.081], [3.227, 7.117, 16.577], [8.435, 9.752, 21.979], [8.246, 0.317, 18.278], [4.864, 2.906, 18.263], [6.558, 1.442, 16.518], [3.196, 0.414, 20.379], [8.436, 7.027, 22.175], [1.781, 2.931, 18.116], [6.677, 5.687, 20.274], [6.631, 1.661, 18.622], [3.244, 8.395, 20.107], [3.197, 3.13, 20.232], [7.753, 2.949, 15.914], [6.686, 0.661, 22.466], [9.719, 2.757, 15.682], [1.494, 8.147, 18.386], [10.186, 9.79, 23.932], [1.438, 8.497, 23.563], [4.936, 9.749, 21.982], [1.438, 1.779, 22.176], [8.47, 9.554, 19.831], [1.426, 4.253, 19.799], [4.938, 4.5, 21.981], [6.688, 2.097, 23.992], [6.687, 9.788, 23.938], [4.937, 8.495, 23.565], [8.46, 5.704, 18.337], [8.436, 1.778, 22.175], [3.186, 0.662, 22.467], [3.228, 6.944, 18.621], [1.436, 7.027, 22.174], [4.973, 9.485, 19.908], [10.186, 5.912, 22.467], [4.938, 3.246, 23.565], [0.042, 10.369, 15.91], [1.827, 8.917, 16.233], [10.156, 8.36, 19.994], [6.541, 7.375, 16.096], [8.753, 8.864, 15.82], [10.385, 7.392, 16.434], [5.022, 8.22, 18.26], [0.254, 1.258, 13.989], [8.389, 8.206, 18.142], [3.434, 10.329, 15.031], [1.832, 0.219, 18.2], [4.164, 4.849, 15.924], [4.032, 0.826, 12.984], [0.007, 5.281, 14.795], [7.137, 4.834, 15.69], [6.081, 10.494, 14.135], [10.292, 1.615, 17.945], [5.289, 9.769, 16.22], [2.906, 2.741, 13.365]]}, "structure_after_r2SCAN": {"cell_angstrom": [10.5, 10.5, 29.0], "elements": "O O Si O O O O O O Si Si Si Si O O Si O Si O O O Si Si O O Si O O Si O O O O Si O Si Si O O Si O O O O O O O O Si O O O Si O O O O Si Si Si Si O Si Si O O O O O Si O O Hf O O Hf O Hf Hf O O O Hf Hf O O Hf O Hf O Hf O O O Hf O Hf O O O O O Hf O O O O O O O O O O O O O O O O Hf O O Hf Hf O O O Hf O O Hf Hf O O O Hf O O Hf Hf O Hf Hf Hf O Pr O O Pr O O Pr O O O Ba Pr Ba O O Pr Pr O", "tags": "1100100101001000111011101110101010011110011010010110010101100001001110102121212121212111222222121111122122221112111121111112112222112222122121221111111111111111111", "positions_angstrom": [[2.166, 4.617, 11.183], [4.338, 8.614, 9.563], [0.344, 5.976, 5.934], [9.718, 9.804, 5.122], [4.822, 2.097, 10.215], [4.152, 6.838, 7.621], [7.251, 0.693, 5.006], [9.922, 4.548, 10.266], [0.529, 8.757, 7.241], [6.936, 10.13, 11.053], [0.458, 9.596, 8.613], [3.5, 6.407, 6.194], [7.561, 6.702, 14.627], [6.832, 5.11, 6.484], [0.654, 3.058, 7.665], [5.507, 4.121, 6.352], [6.895, 10.342, 9.463], [9.47, 8.493, 10.927], [7.922, 5.567, 8.88], [6.113, 8.684, 7.626], [4.801, 4.611, 12.175], [4.392, 2.56, 8.824], [8.609, 5.509, 10.363], [4.323, 5.068, 5.737], [0.328, 8.772, 11.8], [1.811, 9.33, 11.318], [6.301, 6.36, 13.567], [5.189, 3.599, 7.86], [1.323, 2.026, 8.67], [5.562, 2.706, 5.48], [7.372, 5.186, 11.386], [8.28, 10.356, 7.21], [7.676, 2.724, 13.648], [6.818, 10.139, 7.893], [4.544, 0.043, 5.09], [3.157, 4.428, 12.535], [5.996, 5.712, 12.101], [5.467, 9.551, 11.589], [9.643, 9.176, 9.45], [5.759, 1.071, 5.644], [3.595, 9.379, 7.241], [5.38, 6.932, 11.215], [7.139, 1.077, 11.708], [9.48, 6.137, 6.863], [2.794, 5.459, 13.694], [8.721, 3.647, 7.214], [3.735, 7.748, 5.232], [1.686, 9.336, 9.674], [0.486, 8.895, 5.607], [1.035, 2.485, 10.182], [9.258, 6.923, 10.763], [1.92, 6.02, 6.411], [4.563, 8.34, 8.045], [10.684, 3.584, 12.534], [1.916, 9.595, 5.162], [2.941, 2.112, 8.296], [0.292, 7.362, 5.037], [4.539, 8.275, 11.103], [7.725, 1.161, 13.288], [8.717, 0.44, 5.738], [3.476, 9.358, 5.612], [0.119, 4.393, 5.455], [10.071, 3.192, 6.449], [0.693, 3.856, 11.063], [9.642, 1.796, 5.737], [0.574, 0.648, 8.237], [3.05, 8.298, 11.734], [2.178, 0.21, 12.039], [9.185, 0.508, 13.451], [8.234, 5.179, 7.351], [8.086, 9.1, 11.493], [5.866, 0.78, 7.24], [7.361, 6.368, 22.048], [7.348, 3.568, 19.65], [5.612, 7.481, 21.758], [7.385, 7.363, 18.24], [7.36, 4.994, 23.521], [5.607, 4.701, 19.455], [2.114, 3.704, 23.149], [10.901, 6.109, 19.855], [3.863, 4.995, 23.519], [7.289, 0.842, 19.899], [9.112, 8.954, 23.144], [3.882, 2.151, 18.355], [2.115, 10.209, 21.562], [2.146, 6.081, 17.837], [9.102, 4.687, 19.372], [10.833, 3.65, 19.303], [3.861, 6.368, 22.046], [3.862, 10.244, 23.52], [10.862, 1.121, 22.044], [10.862, 4.997, 23.521], [3.862, 2.554, 23.575], [7.362, 7.804, 23.573], [2.083, 10.019, 19.489], [2.114, 4.958, 21.565], [10.851, 7.364, 18.16], [8.871, 7.329, 13.951], [3.871, 6.099, 19.864], [5.497, 0.723, 17.906], [5.614, 6.072, 17.913], [9.11, 4.959, 21.566], [9.112, 3.704, 23.148], [10.919, 0.807, 19.812], [10.862, 2.556, 23.573], [3.861, 7.803, 23.571], [5.612, 2.232, 21.758], [10.862, 7.807, 23.572], [8.74, 3.442, 17.566], [7.429, 8.787, 19.722], [4.015, 7.851, 16.179], [9.11, 10.208, 21.56], [8.91, 0.74, 17.883], [5.508, 3.32, 17.834], [7.21, 1.798, 16.133], [3.844, 0.873, 19.951], [9.112, 7.483, 21.757], [2.448, 3.377, 17.653], [7.347, 6.104, 19.862], [7.273, 2.056, 18.188], [3.896, 8.859, 19.719], [3.847, 3.572, 19.79], [8.315, 3.306, 15.509], [7.362, 1.118, 22.048], [10.276, 3.097, 15.304], [2.121, 8.559, 18.035], [10.861, 10.247, 23.514], [2.113, 8.954, 23.145], [5.612, 10.206, 21.564], [2.114, 2.235, 21.758], [9.124, 9.99, 19.437], [2.097, 4.71, 19.35], [5.613, 4.956, 21.563], [7.363, 2.554, 23.574], [7.363, 10.245, 23.52], [5.612, 8.952, 23.147], [9.129, 6.113, 17.92], [9.112, 2.235, 21.757], [3.862, 1.118, 22.049], [3.892, 7.44, 18.262], [2.112, 7.484, 21.756], [5.648, 9.936, 19.531], [10.861, 6.369, 22.049], [5.613, 3.703, 23.146], [0.495, 10.843, 15.55], [2.263, 9.408, 15.917], [10.795, 8.802, 19.602], [7.102, 7.776, 15.781], [9.248, 9.29, 15.446], [10.962, 7.84, 16.007], [5.714, 8.601, 17.974], [0.751, 1.633, 13.637], [9.031, 8.622, 17.752], [3.836, 10.694, 14.69], [2.452, 0.637, 17.754], [4.522, 5.28, 15.683], [4.464, 1.119, 12.734], [0.366, 5.668, 14.525], [7.791, 5.233, 15.288], [6.6, 10.701, 13.96], [10.9, 2.06, 17.537], [5.638, 9.865, 15.912], [3.032, 2.889, 13.063]]}, "notes_on_the_results": {"known_limit": "Where our DFT code holds a lanthanide's 4f shell in the core, it uses pslibrary's PAW files with an added f projector. That projector was set by agreement with VASP, so a repeat in VASP isn't wholly independent. "}, "run_times": ["melt and quench of 2 cells with the learned potential PET-MAD, 64 runs (163 atoms): 4,009 to 5,451 s each on 4 vCPUs (AMD EPYC).", "r²SCAN relaxation in our DFT code, 128 runs (163 atoms): 138 to 1,197 s each on 16 vCPUs (AMD EPYC, Intel Xeon).", "HSE06 single point in our DFT code, 4 runs (163 atoms): 580 to 788 s each on 16 vCPUs (AMD EPYC)."]}